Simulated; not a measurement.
{"formula": "CeRhGa", "space_group": "Pnma", "property": "a calculation that gave no result", "of": {"calculation": "small strains"}, "method": {"name": "small strains, for the crystal as relaxed in r²SCAN", "program": "The DFT code for the ground state"}, "notes": ["The remaining notes are on the crystal's structure and ground state.", "r²SCAN leaves the 4f electron of trivalent Ce at the Fermi level, which can make an insulator a metal. A partly filled 4f shell has several states in r²SCAN, and a calculation can end in one that is up to 0.1 eV per atom above the lowest.", "r²SCAN can give a metal moments that are too large, or that the real one lacks, and can choose the wrong order."], "caution": "The crystal's structure or ground state is in some doubt; see the notes after the results.", "structure": {"cell": {"a": 7.395, "b": 4.652, "c": 6.929}, "sites": [["Ce", "4c", 0.03, 0.25, 0.181], ["Rh", "4c", 0.3506, 0.25, 0.9377], ["Ga", "4c", 0.1904, 0.25, 0.6116]], "relaxed_in": "r²SCAN", "starting_structure": "a calculated one from the Materials Project"}, "ground_state": {"method": "r²SCAN", "program": "dft", "energy_above_hull_meV_per_atom": 25, "magnetic_order": "ferromagnetic", "kind_of_order_is_decided_in_this_method": false}, "notes_on_the_results": {"notes": ["A strained cell's electrons did not reach self-consistency.", "The remaining notes are on the crystal's structure and ground state.", "The crystal lies 25 meV per atom above another structure of this formula, one from our own calculations in space group Pnma too but with its atoms arranged differently.", "The magnetic order is undecided, since the lowest states are too close to rank with confidence."]}, "run_times": {"this_calculation": ["r²SCAN relaxation in a fixed cell for the elastic constants, with its SCF unconverged, 5 runs (12 atoms, 1,350 k-points, spin-polarised): 12 to 23 min each on 16 vCPUs (AMD EPYC), summing to 83 min.", "r²SCAN relaxation in a fixed cell for the elastic constants (12 atoms, 1,350 k-points, spin-polarised, 5 steps): 46 min on 16 vCPUs (AMD EPYC).", "Together these used 34 vCPU-hours."]}}